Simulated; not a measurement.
{"formula": "BaP3", "space_group": "C2/m", "property": "relaxed structure and formation energy", "method": {"name": "r²SCAN+rVV10", "program": "dft", "known_error": "On compounds with a large volume per atom in our tests, it missed measured formation enthalpies by 0.06 eV per atom and volumes by 1.7% on average. Its competing phases and elements may have used any of our builds. Put on one zero, their energies agreed within 0.13 meV per atom in nine of ten, but about one magnetic run in fifty ended in another state."}, "notes": ["A learned potential took the relaxation's first steps, and DFT finished it. No distortion of lower symmetry was looked for, except any that an order of spins or orbitals brings, so the crystal may be unstable against one.", "The hull is built from a list of measured and predicted phases of these elements, in the same method. Most of those were relaxed by a learned potential and then loosely by DFT, which in a few left the potential's cell as it was.", "A label such as P1 counts that element's sites, in the structure's order.", "The formation energy is relative to bcc Ba and black P (measured enthalpies usually start from red P or else from white P, which lies higher).", "The relaxed crystal is itself among the listed phases, one from the Materials Project."], "caution": "Some of these results are doubtful; see the notes after them.", "values": {"formation_energy_eV_per_atom": -0.85, "energy_above_hull_meV_per_atom": 0, "cohesive_energy_eV_per_atom": 4.07, "band_gap_eV": 0.76, "gap_is_direct": false, "least_direct_gap_eV": 0.88, "density_g_per_cm3": 3.89, "volume_Å3_per_atom": 24.59, "magnetic_order": "none", "dimensions_of_bonding": 3, "is_polar": false, "nearest_neighbours_Å": {"P–P": 2.19, "Ba–P": 3.21}, "neighbours": {"Ba": "10 P at 3.21 to 3.60 Å [2 more P at 4.12 Å]", "P1": "3 P (2 at 2.19 and 1 at 2.23 Å) and 2 Ba at 3.42 and 3.53 Å", "P2": "2 P at 2.19 Å (111° apart) and 4 Ba at 3.21 to 3.60 Å"}, "shortest_distances_of_other_pairs_Å": {"Ba–Ba": 3.99}, "lowest_mixture_of_other_formulas": [{"formula": "Ba3P14", "space_group": "P2_1/c", "share_of_atoms": 0.531, "formation_energy_eV_per_atom": -0.625, "structure_is_from": "the Materials Project"}, {"formula": "BaP2", "space_group": "P2_1/c", "share_of_atoms": 0.469, "formation_energy_eV_per_atom": -1.016, "structure_is_from": "the Materials Project"}], "energy_above_that_mixture_meV_per_atom": -41}, "structure": {"cell": {"a": 11.673, "b": 7.664, "c": 4.764, "beta": 112.63}, "sites": [["Ba", "4i", 0.1729, 0, 0.3139], ["P", "4i", 0.4079, 0, 0.0194], ["P", "8j", 0.0839, 0.2669, 0.7095]], "relaxed_in": "r²SCAN+rVV10", "before_relaxation": {"source": "a calculated one from the Materials Project", "space_group": "C2/m", "cell": {"a": 11.8, "b": 7.734, "c": 4.788, "beta": 112.49}, "sites": [["Ba", "4i", 0.1739, 0, 0.3154], ["P", "4i", 0.4096, 0, 0.0237], ["P", "8j", 0.0824, 0.2692, 0.7083]]}}, "notes_on_the_results": {"notes": ["Through its 10 P, Ba shares faces with 4 Ba, edges with 4 Ba, and corners with 4 Ba.", "Another structure of this formula, in space group C2/m too but with its atoms arranged differently, lies 9 meV per atom above the crystal.", "No moments survive from a start with parallel spins.", "The band gap is indirect, from a point near k = (0.2, 0, 0.39) to a point near k = (0.24, 0, −0.05). The least direct gap lies at Γ. Here k is in the reciprocal axes of the conventional cell.", "At its size, the gap in r²SCAN+rVV10 is typically 20 to 40% too narrow, by our tests, and can be under half the real one."]}, "run_times": {"relaxation_and_ground_state": ["r²SCAN+rVV10 single point, 2 runs (8 atoms): 6 s (45 k-points, spin-polarised) and 6 s (192 k-points) on 4 vCPUs (AMD EPYC).", "r²SCAN+rVV10 relaxation (8 atoms, 96 k-points, 6 steps): 6 s on 16 vCPUs (Intel Xeon).", "r²SCAN+rVV10 single point with band energies (8 atoms, 120 k-points, bands at 188 k-points): 18 s on 16 vCPUs (Intel Xeon).", "r²SCAN+rVV10 single point with band energies, 3 runs (8 atoms, 120 k-points): from 4 s (bands at 15 k-points) to 6 s (bands at 30 k-points) on 4 vCPUs (AMD EPYC), summing to 15 s.", "Together these used 8.2 vCPU-minutes."]}}